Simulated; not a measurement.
{"material": "amorphous Si₀.₉Be₀.₁O₁.₁₆N₀.₅ on GaN", "family": "amorphous insulators on GaN and silicon carbide", "design": {"channel": "GaN", "host": "Si", "guest": "Be", "share": 0.1, "nitrogen": 0.3}, "what": "band alignment of amorphous Si₀.₉Be₀.₁O₁.₁₆N₀.₅ on GaN(0001)", "method": "The line-up is the mean of 10 stacks in r²SCAN, and the insulator's edges are the median of 6 vibrating cells in dielectric-dependent PBE0. All were quenched with the learned potential PET-MAD. The channel's edges are HSE06's, with spin–orbit coupling. The code is our DFT code, but for the channel's lattice and spin–orbit shift and the permittivity, which are VASP's. The interfaces are abrupt, with no interlayer. A stack has a gap if r²SCAN gives it over 0.3 eV at its one k-point. The others are averaged in, and the barriers are unsound if they are the majority. The optical permittivity is from r²SCAN in VASP.", "check_against_measurements": {"summary": "Barriers for holes were compared with 18 photoemission values from three groups, mostly of simple oxides on GaN. A change of insulator within one group's values was 0.63 eV off, against 1.03 eV for predicting no change, but among the metal oxides alone it was hardly better than predicting no change. Barriers for electrons failed the same check (1.6 eV off, no better than no change), and oxynitrides, the interface's own dipole and the other properties are unchecked.", "properties": {"barrier for holes": {"bar": "missed, with an error in a change of 0.63 eV, where 0.5 was allowed and predicting no change gives 1.03", "least_change_taken_as_resolved": "0.65 eV"}}, "failed": {"barrier for electrons": "an error in a change of 1.63 eV, against a bar of 0.50 and 1.60 for predicting no change"}}, "known_limit": "Against 12 measured cases on GaN and SiC, ten of this method's conduction edges were within about 0.8 eV, as often high as low. MgO's was about 3 eV too low, and that of an oxide of Al and Ti 1.5 eV too high. So a change in the barrier for electrons between insulators was no better than predicting none.", "caveats": ["By our own rule, a cell is partly crystallised if its cations' strongest Bragg peak is over half a perfect crystal's. Glassy ones have 0.15 to 0.4 of it, and some lie between.", "The hybrid's gaps of these glasses can miss those of real films by about 2 eV either way. Silica's is 9.9 eV against a measured 8.9 (Afanas'ev and Stesmans, 2000), and MgO's barriers on GaN are 2.3 eV for holes and 0.1 for electrons, against a measured 1.2 and 2.8 (Supardan and colleagues, 2019)."], "against_photoemission": "This very pair wasn't compared. In the check's SiO₂ on GaN, the barrier for holes is within 0.1 eV of the median of 2 series of measurements (whose values span 1.2 eV). Nitrogen moves the valence edge, and this design may miss by another amount.", "percent_of_stacks_with_a_gap": 40.0, "channel_gap_ev": 3.154, "values": {"electron_barrier_ev": null, "hole_barrier_ev": null, "insulator_gap_ev": 6.829, "density_g_cm3": 2.418, "optical_permittivity": 2.617}, "standard_errors_of_sampling": {"electron_barrier_ev": 0.231, "hole_barrier_ev": 0.21, "insulator_gap_ev": 0.316, "density_g_cm3": 0.037, "optical_permittivity": 0.028}, "partly_crystallised_but_counted_with_the_rest": {"stacks": "0 of 10", "cells_of_the_glass": "0 of 6"}, "definitions": "The barrier for holes is the channel's valence edge less the insulator's, and that for electrons is the insulator's conduction edge less the channel's. By our own rule, the glass's valence edge passes over one filled level for every 20 anions, which in oxides usually puts it 0.2 to 0.7 eV under the highest, and with nitrogen can put it further. Its conduction edge passes over up to as many empty levels that are spread over fewer than ten atoms.", "notes_on_the_results": {"why_null": "Most of this design's stacks have no gap, so charge can cross their interfaces and pin the line-up. The mean barriers are left null, as are those of each stack with no gap."}, "run_times": ["r²SCAN and HSE06 on the channel's crystal in our DFT code (4 atoms): 11 s on 16 vCPUs (Intel Xeon).", "melt, quench and vibrations of the glass with PET-MAD, 6 runs (127 atoms): 2,268 to 2,309 s each on 4 vCPUs (AMD EPYC).", "r²SCAN relaxation of the glass in our DFT code, 6 runs (127 atoms): 237 to 465 s each on 16 vCPUs (Intel Xeon).", "levels of the glass in our DFT code, once with HSE06 and twice with dielectric-dependent PBE0, 6 runs (127 atoms): 302 to 449 s each on 16 vCPUs (Intel Xeon).", "melt and quench of the insulator on the channel with PET-MAD, 10 runs (306 atoms): 873 to 1,960 s each on 16 vCPUs (AMD EPYC, Intel Xeon).", "r²SCAN relaxation of the stack in our DFT code, 10 runs (396 atoms): 443 to 1,094 s each on 16 vCPUs (Intel Xeon)."]}